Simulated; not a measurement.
{"formula": "ZrAu6In", "space_group": "C2/m", "property": "Bader charges", "method": {"name": "r²SCAN, with Bader's analysis of the density", "program": "our DFT code", "known_error": "In our tests on over 100 crystals, our DFT code's and VASP's mean charges of an element differed by 0.01 e in the median, and by about 0.3 e at most, in perchlorates, where our DFT code's match a calculation with all the electrons."}, "notes": ["Sites are numbered by element in the order of the structure's list, and are given only where an element's atoms differ by 0.05 e or more.", "A Bader charge is not an oxidation state: in a salt it's usually smaller, and in an alloy it also counts how the atoms share the space.", "Our own script averages the atoms' charges, and gives any maximum of the density on a bond between two like atoms of a non-metal or metalloid to those atoms.", "Electrons between the atoms, as in an electride, count as an atom's unless the density has a maximum there.", "The values leave out spin–orbit coupling."], "values": {"mean_charges_e": {"Zr": 1.88, "Au": -0.46, "In": 0.87}, "charges_of_unlike_sites_e": {"Au1": -0.4, "Au2": -0.5, "Au3": -0.47}, "mean_basin_volumes_Å3": {"Zr": 12.9, "Au": 19.7, "In": 15.7}}, "structure": {"cell": {"a": 9.257, "b": 4.248, "c": 8.279, "beta": 115.75}, "sites": [["Zr", "2a", 0, 0, 0], ["Au", "4i", 0.2462, 0, 0.3693], ["Au", "4i", 0.2545, 0, 0.8799], ["Au", "4i", 0.4987, 0, 0.7509], ["In", "2c", 0, 0, 0.5]], "relaxed_in": "r²SCAN", "starting_structure": "a calculated one from the Alexandria database"}, "ground_state": {"method": "r²SCAN", "program": "our DFT code", "energy_above_hull_meV_per_atom": 31, "magnetic_order": "none"}, "run_times": {"this_property": ["Our DFT code, r²SCAN single point with Bader charges (8 atoms, 576 k-points): 13 s on 16 vCPUs (AMD EPYC)."]}}